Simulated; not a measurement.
{"material": "amorphous Ga₁O₁.₂₉N₀.₁₄ on Si", "family": "amorphous insulators on silicon, germanium and other cubic channels", "design": {"channel": "Si", "host": "Ga", "guest": null, "share": 0.3, "nitrogen": 0.1}, "what": "one periodic stack of amorphous Ga₁O₁.₂₉N₀.₁₄ and Si(001), with two interfaces", "formula": "Ga58N10O88Si88", "method": "A stack is periodic, with two abrupt interfaces on Si(001), and has no native oxide, interlayer, hydrogen or fixed charge. The insulator has just enough extra anions to take the electrons of the faces' cut bonds. The insulator was melted and quenched between the faces by the learned potential PET-MAD, with every mass set to 25 u, under restraints that keep the channel whole, its back bonds free of anions, the anions apart and the film unpolarised. Then r²SCAN relaxed it for up to about eight steps at one k-point, with the channel's inner planes held, and lined up the two sides by the potentials at their atoms. The insulator's edges are medians over 6 cells of the glass alone, which PET-MAD quenched and r²SCAN relaxed. They are from PBE0 with 1/ε∞ of exact exchange, in one snapshot of PET-MAD's zero-point and 300 K vibrations. The channel's edges are HSE06's at r²SCAN's lattice, with the valence edge raised as spin–orbit coupling raises r²SCAN's. The code is our DFT code, but for the channel's lattice and spin–orbit shift and the glass's ε∞, which are VASP's.", "check_against_measurements": {"summary": "This method failed its check, against internal photoemission from one group on 12 channels and photoemission from seven groups on silicon. Between channels, a change in the insulator's conduction edge over the channel's valence edge was 0.68 eV off (root mean square), where 0.5 was allowed and predicting no change gives 0.70. A change of insulator was 0.69 eV off for electrons, against 0.64, and 0.87 for holes, against 0.92. Without silica, both were about twice as far off as predicting no change. Against internal photoemission, the conduction edges of insulators other than silica lay 0.5 eV too low on silicon, on average, and 0.5 eV too high on germanium. Barriers for holes were 0.7 eV too high on average, and Al₂O₃'s and HfO₂'s on silicon 0.9 to 2.3 eV too high. Nine of the alloy channels weren't compared, SiGe among them. The channel's gap, which the barrier for electrons subtracts, is unchecked, as are the density, the permittivity and the bonds.", "properties": {}}, "caveats": ["The potential feels no long-range field, and it sets where the ions near the interface end up, and so the interface's dipole. Melting eight pairs again in r²SCAN moved their mean barriers by up to 0.7 eV, and the standard errors leave that out.", "A stack has a gap if r²SCAN gives it over 0.3 eV at its one k-point. The others are averaged in, and the mean is unsound if they are the majority.", "By our own rule, a cell is partly crystallised if its cations' strongest Bragg peak is over half a perfect crystal's. Glassy ones have 0.15 to 0.4 of it, and some lie between.", "The hybrid's gaps of these glasses can miss those of real films by about 2 eV either way. Silica's is 9.9 eV against a measured 8.9 (Afanas'ev and Stesmans, 2000)."], "this_stack": {"electron_barrier_ev": null, "hole_barrier_ev": null, "r2scan_gap_at_one_k_point_ev": 0.01}, "mean_of_all_stacks": {"electron_barrier_ev": null, "hole_barrier_ev": null, "percent_with_a_gap": 10.0}, "partly_crystallised": false, "strongest_bragg_peak_of_the_cations": 0.247, "mean_atom_of_the_channel_faces": {"bonds_to_insulator_anions": 2.0, "bonds_to_insulator_cations": 0.0, "bonds_along_the_face": 0.0, "share_with_under_four_bonds": 0.0}, "largest_force_left_ev_angstrom": 0.044, "quench_ps": 15.0, "structure_from_learned_potential": {"lattice_angstrom": [[10.88, 0.0, 0.0], [0.0, 10.88, 0.0], [0.0, 0.0, 32.314]], "sites_fractional": [["Si", 0.9713, 0.9854, 0.4224], ["Si", 0.2849, 0.2728, 0.4209], ["Si", 0.0437, 0.519, 0.422], ["Si", 0.2272, 0.7366, 0.4106], ["Si", 0.5223, 0.0186, 0.4301], ["Si", 0.7191, 0.2276, 0.4339], ["Si", 0.4809, 0.4871, 0.4178], ["Si", 0.785, 0.7583, 0.4277], ["Si", 0.1342, 0.3709, 0.3787], ["Si", 0.385, 0.1206, 0.3815], ["Si", 0.1115, 0.8824, 0.376], ["Si", 0.373, 0.6223, 0.3741], ["Si", 0.627, 0.3677, 0.3822], ["Si", 0.8607, 0.129, 0.3831], ["Si", 0.6283, 0.8684, 0.3867], ["Si", 0.8833, 0.6187, 0.382], ["Si", 0.9958, 0.2476, 0.3395], ["Si", 0.2517, 0.0025, 0.338], ["Si", 0.9951, 0.7473, 0.336], ["Si", 0.2485, 0.4965, 0.3343], ["Si", 0.503, 0.2486, 0.3376], ["Si", 0.7451, 0.9976, 0.3396], ["Si", 0.5044, 0.754, 0.3383], ["Si", 0.7509, 0.497, 0.3397], ["Si", 0.125, 0.125, 0.2946], ["Si", 0.375, 0.375, 0.2946], ["Si", 0.125, 0.625, 0.2946], ["Si", 0.375, 0.875, 0.2946], ["Si", 0.625, 0.125, 0.2946], ["Si", 0.875, 0.375, 0.2946], ["Si", 0.625, 0.625, 0.2946], ["Si", 0.875, 0.875, 0.2946], ["Si", 0.0, 0.0, 0.2525], ["Si", 0.25, 0.25, 0.2525], ["Si", 0.0, 0.5, 0.2525], ["Si", 0.25, 0.75, 0.2525], ["Si", 0.5, 0.0, 0.2525], ["Si", 0.75, 0.25, 0.2525], ["Si", 0.5, 0.5, 0.2525], ["Si", 0.75, 0.75, 0.2525], ["Si", 0.125, 0.375, 0.2104], ["Si", 0.375, 0.125, 0.2104], ["Si", 0.125, 0.875, 0.2104], ["Si", 0.375, 0.625, 0.2104], ["Si", 0.625, 0.375, 0.2104], ["Si", 0.875, 0.125, 0.2104], ["Si", 0.625, 0.875, 0.2104], ["Si", 0.875, 0.625, 0.2104], ["Si", 0.0, 0.25, 0.1683], ["Si", 0.25, 0.0, 0.1683], ["Si", 0.0, 0.75, 0.1683], ["Si", 0.25, 0.5, 0.1683], ["Si", 0.5, 0.25, 0.1683], ["Si", 0.75, 0.0, 0.1683], ["Si", 0.5, 0.75, 0.1683], ["Si", 0.75, 0.5, 0.1683], ["Si", 0.125, 0.125, 0.1263], ["Si", 0.375, 0.375, 0.1263], ["Si", 0.125, 0.625, 0.1263], ["Si", 0.375, 0.875, 0.1263], ["Si", 0.625, 0.125, 0.1263], ["Si", 0.875, 0.375, 0.1263], ["Si", 0.625, 0.625, 0.1263], ["Si", 0.875, 0.875, 0.1263], ["Si", 0.003, 0.995, 0.084], ["Si", 0.2548, 0.2462, 0.0825], ["Si", 0.0007, 0.4954, 0.0822], ["Si", 0.2588, 0.7463, 0.0863], ["Si", 0.4998, 0.9973, 0.083], ["Si", 0.7556, 0.2467, 0.082], ["Si", 0.5088, 0.4883, 0.0841], ["Si", 0.7558, 0.748, 0.084], ["Si", 0.1286, 0.3677, 0.0399], ["Si", 0.38, 0.1209, 0.0377], ["Si", 0.1412, 0.8742, 0.0446], ["Si", 0.3799, 0.6152, 0.0465], ["Si", 0.6353, 0.3719, 0.0373], ["Si", 0.8769, 0.1118, 0.0402], ["Si", 0.6313, 0.873, 0.0429], ["Si", 0.8786, 0.6262, 0.0394], ["Si", 0.0172, 0.2217, 0.9995], ["Si", 0.2284, 0.0162, 0.9958], ["Si", 0.0421, 0.7288, 0.0048], ["Si", 0.2419, 0.5163, 0.0015], ["Si", 0.5312, 0.2205, 0.9963], ["Si", 0.7348, 0.004, 0.9946], ["Si", 0.5169, 0.7275, 0.0064], ["Si", 0.731, 0.5315, 0.9946], ["O", 0.5434, 0.5632, 0.4552], ["O", 0.655, 0.1418, 0.7794], ["Ga", 0.1827, 0.9464, 0.5742], ["O", 0.9146, 0.7314, 0.8924], ["O", 0.4339, 0.3545, 0.7931], ["Ga", 0.7657, 0.5015, 0.8039], ["Ga", 0.8853, 0.3879, 0.6245], ["Ga", 0.2289, 0.7323, 0.636], ["O", 0.5042, 0.2458, 0.7063], ["O", 0.2766, 0.0751, 0.8606], ["Ga", 0.8688, 0.7926, 0.757], ["Ga", 0.9662, 0.5663, 0.8864], ["Ga", 0.2314, 0.674, 0.8674], ["Ga", 0.5755, 0.0746, 0.5138], ["Ga", 0.0437, 0.6777, 0.5688], ["O", 0.7553, 0.6912, 0.4711], ["N", 0.5429, 0.4769, 0.8908], ["Ga", 0.3849, 0.944, 0.7776], ["O", 0.5563, 0.7599, 0.6108], ["O", 0.5995, 0.2258, 0.6268], ["Ga", 0.5043, 0.2217, 0.7636], ["O", 0.4669, 0.9715, 0.4773], ["Ga", 0.0665, 0.3245, 0.686], ["O", 0.1039, 0.2217, 0.8996], ["Ga", 0.9221, 0.869, 0.9279], ["O", 0.3685, 0.1541, 0.6469], ["Ga", 0.2105, 0.0875, 0.6577], ["Ga", 0.9061, 0.0184, 0.8466], ["N", 0.3915, 0.738, 0.5248], ["O", 0.7238, 0.4338, 0.7331], ["Ga", 0.6479, 0.5033, 0.592], ["O", 0.7661, 0.2863, 0.8948], ["O", 0.2685, 0.5776, 0.8207], ["N", 0.1614, 0.1039, 0.5999], ["Ga", 0.8036, 0.6209, 0.5193], ["O", 0.1366, 0.6349, 0.4327], ["Ga", 0.4401, 0.3219, 0.6499], ["Ga", 0.2947, 0.6043, 0.548], ["Ga", 0.2259, 0.1493, 0.8104], ["O", 0.6757, 0.3672, 0.8181], ["O", 0.8016, 0.5514, 0.8626], ["Ga", 0.67, 0.9459, 0.9034], ["N", 0.6187, 0.1216, 0.4544], ["Ga", 0.7067, 0.45, 0.9015], ["O", 0.8991, 0.7194, 0.5502], ["O", 0.627, 0.3718, 0.5564], ["Ga", 0.0385, 0.2159, 0.5846], ["Ga", 0.933, 0.2684, 0.9052], ["Ga", 0.5158, 0.6124, 0.5068], ["O", 0.0276, 0.8146, 0.9648], ["Ga", 0.3449, 0.6745, 0.7803], ["O", 0.3811, 0.3835, 0.4338], ["Ga", 0.6446, 0.9113, 0.612], ["O", 0.9884, 0.399, 0.8706], ["Ga", 0.7419, 0.0289, 0.7462], ["O", 0.5025, 0.9817, 0.9086], ["O", 0.0765, 0.2563, 0.5295], ["O", 0.1462, 0.8102, 0.8545], ["O", 0.1152, 0.1647, 0.6991], ["O", 0.2996, 0.8189, 0.4432], ["O", 0.5392, 0.2023, 0.8533], ["O", 0.7383, 0.1377, 0.7015], ["Ga", 0.7753, 0.3096, 0.5282], ["O", 0.0748, 0.3579, 0.626], ["O", 0.0964, 0.4505, 0.7243], ["O", 0.0193, 0.0539, 0.4633], ["O", 0.3186, 0.54, 0.7454], ["O", 0.4065, 0.4877, 0.5257], ["O", 0.713, 0.862, 0.7478], ["O", 0.3097, 0.4775, 0.9598], ["Ga", 0.1663, 0.3718, 0.8745], ["Ga", 0.7144, 0.2079, 0.843], ["O", 0.8988, 0.3391, 0.679], ["Ga", 0.1581, 0.0628, 0.904], ["Ga", 0.8044, 0.7359, 0.8474], ["O", 0.6035, 0.6611, 0.6961], ["O", 0.3633, 0.114, 0.7764], ["Ga", 0.449, 0.0666, 0.8619], ["O", 0.1104, 0.0322, 0.7897], ["Ga", 0.7977, 0.2871, 0.7225], ["N", 0.7748, 0.9359, 0.9485], ["O", 0.2115, 0.9843, 0.5176], ["O", 0.5871, 0.9407, 0.5559], ["O", 0.9356, 0.2346, 0.7542], ["O", 0.3313, 0.6034, 0.6054], ["O", 0.9425, 0.2785, 0.9615], ["Ga", 0.7398, 0.5554, 0.6928], ["O", 0.9299, 0.4679, 0.7892], ["O", 0.3502, 0.3325, 0.5933], ["O", 0.1369, 0.5549, 0.8927], ["N", 0.1357, 0.5288, 0.5574], ["O", 0.1197, 0.1162, 0.9833], ["O", 0.4752, 0.9358, 0.8257], ["O", 0.9089, 0.8707, 0.818], ["Ga", 0.4593, 0.3413, 0.5481], ["O", 0.6322, 0.1125, 0.985], ["N", 0.1391, 0.7952, 0.5927], ["O", 0.9067, 0.9715, 0.7397], ["O", 0.354, 0.952, 0.5894], ["Ga", 0.2796, 0.4283, 0.7903], ["N", 0.1635, 0.3125, 0.8115], ["O", 0.8687, 0.4622, 0.5331], ["O", 0.3657, 0.7318, 0.6725], ["O", 0.1345, 0.6176, 0.9912], ["Ga", 0.387, 0.8659, 0.926], ["O", 0.8691, 0.6474, 0.7143], ["Ga", 0.3492, 0.1345, 0.5887], ["O", 0.1418, 0.6024, 0.6579], ["O", 0.8796, 0.8732, 0.4368], ["O", 0.3827, 0.7498, 0.8835], ["Ga", 0.0385, 0.4273, 0.5198], ["O", 0.022, 0.4532, 0.4656], ["O", 0.5472, 0.9686, 0.6583], ["Ga", 0.5136, 0.7722, 0.8432], ["Ga", 0.0232, 0.0894, 0.7432], ["Ga", 0.9859, 0.5674, 0.746], ["Ga", 0.9876, 0.3137, 0.8055], ["O", 0.7102, 0.1489, 0.5386], ["Ga", 0.5814, 0.7565, 0.7459], ["Ga", 0.4226, 0.4082, 0.926], ["O", 0.7873, 0.499, 0.9494], ["Ga", 0.5875, 0.1292, 0.6732], ["Ga", 0.2218, 0.4576, 0.6127], ["O", 0.6163, 0.629, 0.9868], ["O", 0.7409, 0.0398, 0.8614], ["Ga", 0.4052, 0.9008, 0.6808], ["Ga", 0.4927, 0.6432, 0.649], ["O", 0.256, 0.974, 0.9441], ["N", 0.8695, 0.2624, 0.5861], ["O", 0.3324, 0.3587, 0.8783], ["O", 0.2627, 0.8254, 0.7757], ["O", 0.6465, 0.6124, 0.5455], ["O", 0.0006, 0.9946, 0.8951], ["Ga", 0.1024, 0.8443, 0.8021], ["O", 0.7767, 0.5176, 0.6325], ["O", 0.7791, 0.6716, 0.794], ["O", 0.0301, 0.7267, 0.7654], ["O", 0.533, 0.4821, 0.6356], ["O", 0.2455, 0.2143, 0.4645], ["Ga", 0.5025, 0.3733, 0.8465], ["O", 0.4756, 0.8959, 0.7328], ["O", 0.7721, 0.0088, 0.6203], ["O", 0.472, 0.2708, 0.9546], ["O", 0.9045, 0.1871, 0.8349], ["Ga", 0.2318, 0.5306, 0.6985], ["Ga", 0.4602, 0.8335, 0.5676], ["Ga", 0.1356, 0.1281, 0.4931], ["N", 0.5104, 0.6862, 0.793], ["Ga", 0.3298, 0.879, 0.4925], ["O", 0.2904, 0.4021, 0.6667], ["O", 0.2422, 0.9341, 0.6763], ["O", 0.781, 0.3049, 0.4712], ["Ga", 0.7335, 0.1545, 0.5958], ["O", 0.6603, 0.7968, 0.8714], ["O", 0.4428, 0.1719, 0.5407], ["O", 0.4333, 0.7987, 0.9731]]}, "structure_after_r2scan": {"lattice_angstrom": [[10.88, 0.0, 0.0], [0.0, 10.88, 0.0], [0.0, 0.0, 32.314]], "sites_fractional": [["Si", 0.9688, 0.9896, 0.4215], ["Si", 0.2816, 0.2785, 0.4206], ["Si", 0.0399, 0.5245, 0.4206], ["Si", 0.2251, 0.7398, 0.41], ["Si", 0.518, 0.0262, 0.4296], ["Si", 0.7171, 0.2347, 0.4334], ["Si", 0.4765, 0.4928, 0.4175], ["Si", 0.7805, 0.766, 0.4257], ["Si", 0.1304, 0.3741, 0.3785], ["Si", 0.3811, 0.125, 0.3814], ["Si", 0.1106, 0.8865, 0.3756], ["Si", 0.371, 0.6264, 0.3733], ["Si", 0.6251, 0.3733, 0.3823], ["Si", 0.8581, 0.1335, 0.3826], ["Si", 0.624, 0.8742, 0.3866], ["Si", 0.8797, 0.623, 0.3815], ["Si", 0.9957, 0.2483, 0.3391], ["Si", 0.2518, 0.0036, 0.3377], ["Si", 0.9956, 0.7488, 0.3362], ["Si", 0.2482, 0.497, 0.3345], ["Si", 0.5029, 0.2502, 0.3379], ["Si", 0.7447, 0.9992, 0.3395], ["Si", 0.5047, 0.7553, 0.338], ["Si", 0.751, 0.4984, 0.3392], ["Si", 0.125, 0.125, 0.2946], ["Si", 0.375, 0.375, 0.2946], ["Si", 0.125, 0.625, 0.2946], ["Si", 0.375, 0.875, 0.2946], ["Si", 0.625, 0.125, 0.2946], ["Si", 0.875, 0.375, 0.2946], ["Si", 0.625, 0.625, 0.2946], ["Si", 0.875, 0.875, 0.2946], ["Si", 0.0, 0.0, 0.2525], ["Si", 0.25, 0.25, 0.2525], ["Si", 0.0, 0.5, 0.2525], ["Si", 0.25, 0.75, 0.2525], ["Si", 0.5, 0.0, 0.2525], ["Si", 0.75, 0.25, 0.2525], ["Si", 0.5, 0.5, 0.2525], ["Si", 0.75, 0.75, 0.2525], ["Si", 0.125, 0.375, 0.2104], ["Si", 0.375, 0.125, 0.2104], ["Si", 0.125, 0.875, 0.2104], ["Si", 0.375, 0.625, 0.2104], ["Si", 0.625, 0.375, 0.2104], ["Si", 0.875, 0.125, 0.2104], ["Si", 0.625, 0.875, 0.2104], ["Si", 0.875, 0.625, 0.2104], ["Si", 0.0, 0.25, 0.1683], ["Si", 0.25, 0.0, 0.1683], ["Si", 0.0, 0.75, 0.1683], ["Si", 0.25, 0.5, 0.1683], ["Si", 0.5, 0.25, 0.1683], ["Si", 0.75, 0.0, 0.1683], ["Si", 0.5, 0.75, 0.1683], ["Si", 0.75, 0.5, 0.1683], ["Si", 0.125, 0.125, 0.1263], ["Si", 0.375, 0.375, 0.1263], ["Si", 0.125, 0.625, 0.1263], ["Si", 0.375, 0.875, 0.1263], ["Si", 0.625, 0.125, 0.1263], ["Si", 0.875, 0.375, 0.1263], ["Si", 0.625, 0.625, 0.1263], ["Si", 0.875, 0.875, 0.1263], ["Si", 0.0003, 0.9974, 0.0845], ["Si", 0.2517, 0.2487, 0.0829], ["Si", 0.9978, 0.4985, 0.0827], ["Si", 0.2569, 0.7489, 0.0858], ["Si", 0.4964, 0.9994, 0.0832], ["Si", 0.752, 0.2498, 0.0818], ["Si", 0.5065, 0.4914, 0.0835], ["Si", 0.7525, 0.7511, 0.0839], ["Si", 0.1245, 0.3714, 0.0409], ["Si", 0.3755, 0.1247, 0.0379], ["Si", 0.1368, 0.8782, 0.0446], ["Si", 0.377, 0.6177, 0.0453], ["Si", 0.6329, 0.3764, 0.0358], ["Si", 0.8714, 0.1123, 0.0408], ["Si", 0.626, 0.8753, 0.0428], ["Si", 0.8765, 0.6306, 0.0395], ["Si", 0.0097, 0.2269, 0.0022], ["Si", 0.2196, 0.0239, 0.9967], ["Si", 0.0369, 0.7353, 0.0047], ["Si", 0.2337, 0.52, 0.0022], ["Si", 0.523, 0.2263, 0.9963], ["Si", 0.7253, 0.0104, 0.9958], ["Si", 0.5144, 0.7299, 0.0055], ["Si", 0.7317, 0.5378, 0.9942], ["O", 0.5367, 0.5702, 0.4549], ["O", 0.6335, 0.1524, 0.7802], ["Ga", 0.1723, 0.9606, 0.5723], ["O", 0.8952, 0.7435, 0.8935], ["O", 0.4146, 0.3686, 0.7935], ["Ga", 0.7519, 0.5136, 0.8076], ["Ga", 0.8747, 0.4065, 0.6221], ["Ga", 0.2141, 0.7514, 0.6363], ["O", 0.4832, 0.2573, 0.707], ["O", 0.2585, 0.0898, 0.8624], ["Ga", 0.8486, 0.8036, 0.7583], ["Ga", 0.9433, 0.5776, 0.8942], ["Ga", 0.2126, 0.6868, 0.8695], ["Ga", 0.5663, 0.0884, 0.5129], ["Ga", 0.0347, 0.6925, 0.5668], ["O", 0.743, 0.7033, 0.4693], ["N", 0.5272, 0.4816, 0.8926], ["Ga", 0.3644, 0.9579, 0.7778], ["O", 0.544, 0.7768, 0.6102], ["O", 0.5874, 0.2427, 0.6278], ["Ga", 0.4842, 0.2344, 0.7643], ["O", 0.4578, 0.9838, 0.4765], ["Ga", 0.0393, 0.3274, 0.6863], ["O", 0.084, 0.2326, 0.9006], ["Ga", 0.9106, 0.8793, 0.9291], ["O", 0.3545, 0.1709, 0.6449], ["Ga", 0.1974, 0.1012, 0.6553], ["Ga", 0.8901, 0.0326, 0.8473], ["N", 0.382, 0.7527, 0.5241], ["O", 0.7091, 0.4445, 0.7287], ["Ga", 0.6384, 0.5236, 0.5906], ["O", 0.7521, 0.2956, 0.8951], ["O", 0.2531, 0.5909, 0.823], ["N", 0.1501, 0.1193, 0.5975], ["Ga", 0.7939, 0.6361, 0.5176], ["O", 0.1349, 0.638, 0.4319], ["Ga", 0.4283, 0.3397, 0.6478], ["Ga", 0.2865, 0.6181, 0.5474], ["Ga", 0.2061, 0.1617, 0.8122], ["O", 0.6577, 0.3794, 0.8182], ["O", 0.782, 0.5635, 0.8641], ["Ga", 0.6557, 0.9577, 0.9046], ["N", 0.6152, 0.1288, 0.4531], ["Ga", 0.6912, 0.4591, 0.9025], ["O", 0.8939, 0.7362, 0.546], ["O", 0.619, 0.3901, 0.5556], ["Ga", 0.0268, 0.2317, 0.5833], ["Ga", 0.9163, 0.2843, 0.9103], ["Ga", 0.5068, 0.629, 0.5053], ["O", 0.0195, 0.816, 0.9633], ["Ga", 0.3212, 0.6877, 0.781], ["O", 0.3782, 0.3884, 0.4335], ["Ga", 0.631, 0.929, 0.6115], ["O", 0.9684, 0.4146, 0.8769], ["Ga", 0.7209, 0.0397, 0.7474], ["O", 0.4881, 0.9931, 0.909], ["O", 0.0655, 0.2696, 0.528], ["O", 0.1305, 0.8234, 0.855], ["O", 0.0987, 0.1696, 0.697], ["O", 0.2984, 0.8205, 0.4429], ["O", 0.5218, 0.2138, 0.8535], ["O", 0.7159, 0.1451, 0.7021], ["Ga", 0.7672, 0.3231, 0.5278], ["O", 0.0613, 0.3722, 0.6258], ["O", 0.0688, 0.4616, 0.7207], ["O", 0.0107, 0.0631, 0.4623], ["O", 0.2856, 0.5536, 0.7471], ["O", 0.3992, 0.5041, 0.5252], ["O", 0.6925, 0.8731, 0.7491], ["O", 0.292, 0.4782, 0.9592], ["Ga", 0.1447, 0.3857, 0.8767], ["Ga", 0.6976, 0.2188, 0.843], ["O", 0.8755, 0.335, 0.6737], ["Ga", 0.1416, 0.0752, 0.9067], ["Ga", 0.7863, 0.7473, 0.8488], ["O", 0.5856, 0.6758, 0.6953], ["O", 0.3419, 0.128, 0.7771], ["Ga", 0.4309, 0.0792, 0.8633], ["O", 0.0905, 0.0454, 0.7904], ["Ga", 0.7777, 0.2966, 0.7192], ["N", 0.7631, 0.944, 0.949], ["O", 0.1995, 0.9948, 0.5155], ["O", 0.5766, 0.9558, 0.5553], ["O", 0.9248, 0.2479, 0.7488], ["O", 0.3205, 0.6214, 0.6046], ["O", 0.9291, 0.2874, 0.9657], ["Ga", 0.7228, 0.5716, 0.6912], ["O", 0.9112, 0.4755, 0.7894], ["O", 0.339, 0.3492, 0.5918], ["O", 0.1176, 0.5706, 0.8948], ["N", 0.1264, 0.5427, 0.5564], ["O", 0.1114, 0.1239, 0.9823], ["O", 0.4536, 0.9505, 0.826], ["O", 0.8919, 0.8832, 0.819], ["Ga", 0.4515, 0.3577, 0.5474], ["O", 0.6245, 0.1187, 0.9846], ["N", 0.1293, 0.8096, 0.5911], ["O", 0.8863, 0.9817, 0.7403], ["O", 0.3429, 0.9701, 0.5861], ["Ga", 0.2594, 0.4416, 0.7932], ["N", 0.1417, 0.325, 0.8131], ["O", 0.8593, 0.4787, 0.5315], ["O", 0.3524, 0.7461, 0.6723], ["O", 0.1285, 0.6232, 0.9914], ["Ga", 0.3761, 0.8747, 0.9272], ["O", 0.8499, 0.6621, 0.7149], ["Ga", 0.3359, 0.1527, 0.5865], ["O", 0.1301, 0.616, 0.6561], ["O", 0.88, 0.8757, 0.4357], ["O", 0.3659, 0.7628, 0.8837], ["Ga", 0.0289, 0.4413, 0.5186], ["O", 0.014, 0.4598, 0.4642], ["O", 0.5297, 0.9842, 0.657], ["Ga", 0.4944, 0.7875, 0.8429], ["Ga", 0.0071, 0.0956, 0.7419], ["Ga", 0.9648, 0.5787, 0.7466], ["Ga", 0.9698, 0.319, 0.8015], ["O", 0.6964, 0.1649, 0.5389], ["Ga", 0.5604, 0.7695, 0.7451], ["Ga", 0.4065, 0.4098, 0.9264], ["O", 0.7896, 0.5115, 0.9473], ["Ga", 0.5658, 0.1437, 0.6736], ["Ga", 0.2077, 0.4765, 0.6128], ["O", 0.6163, 0.6339, 0.9853], ["O", 0.7257, 0.0523, 0.8627], ["Ga", 0.3905, 0.9136, 0.6801], ["Ga", 0.4763, 0.6579, 0.6471], ["O", 0.2456, 0.9813, 0.9449], ["N", 0.8578, 0.2797, 0.5836], ["O", 0.3125, 0.3698, 0.8783], ["O", 0.241, 0.8399, 0.7755], ["O", 0.6374, 0.6317, 0.5442], ["O", 0.9852, 0.0064, 0.8957], ["Ga", 0.0816, 0.8559, 0.8033], ["O", 0.7677, 0.5372, 0.6309], ["O", 0.7613, 0.6826, 0.7956], ["O", 0.0099, 0.7362, 0.7669], ["O", 0.5233, 0.499, 0.6336], ["O", 0.2404, 0.2219, 0.4643], ["Ga", 0.4857, 0.3846, 0.8469], ["O", 0.456, 0.9129, 0.7325], ["O", 0.7589, 0.0261, 0.6195], ["O", 0.4603, 0.2726, 0.9542], ["O", 0.8808, 0.1973, 0.8297], ["Ga", 0.2099, 0.5388, 0.6983], ["Ga", 0.4496, 0.8489, 0.5666], ["Ga", 0.1251, 0.1409, 0.4919], ["N", 0.4869, 0.7044, 0.7922], ["Ga", 0.32, 0.8914, 0.4911], ["O", 0.2839, 0.4232, 0.6653], ["O", 0.2283, 0.944, 0.671], ["O", 0.7768, 0.3124, 0.471], ["Ga", 0.7216, 0.1729, 0.5958], ["O", 0.6418, 0.8114, 0.8709], ["O", 0.4342, 0.189, 0.5396], ["O", 0.4324, 0.8013, 0.9717]]}, "definitions": "The barrier for holes is the channel's valence edge less the insulator's, and that for electrons is the insulator's conduction edge less the channel's. By our own rule, the glass's valence edge passes over one filled level for every 20 anions, which in oxides usually puts it 0.2 to 0.7 eV under the highest, and with nitrogen can put it further. Its conduction edge passes over up to as many empty levels that are spread over fewer than ten atoms.", "notes_on_the_results": {"why_null": "Most of this design's stacks have no gap, so charge can cross their interfaces and pin the line-up. The mean barriers are left null, as are those of each stack with no gap."}, "run_times": ["r²SCAN and HSE06 on the channel's crystal in our DFT code (8 atoms): 26 s on 16 vCPUs (Intel Xeon).", "melt, quench and vibrations of the glass with PET-MAD, 6 runs (124 atoms): 2,705 to 3,780 s each on 4 vCPUs (AMD EPYC).", "r²SCAN relaxation of the glass in our DFT code, 6 runs (124 atoms): 162 to 2,187 s each on 16 vCPUs (AMD EPYC, Intel Xeon).", "levels of the glass in our DFT code, once with HSE06 and twice with dielectric-dependent PBE0, 6 runs (124 atoms): 413 to 1,172 s each on 16 vCPUs (AMD EPYC, Intel Xeon).", "melt and quench of the insulator on the channel with PET-MAD, 10 runs (244 atoms): 578 to 1,293 s each on 16 vCPUs (AMD EPYC, Intel Xeon).", "r²SCAN relaxation of the stack in our DFT code, 10 runs (244 atoms): 137 to 355 s each on 16 vCPUs (AMD EPYC, Intel Xeon)."]}